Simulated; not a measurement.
{"material": "amorphous SiO₂/largely crystalline HfO₂ with an oxide layer of 75% Mo and 25% V", "family": "dipole layers between amorphous silica and largely crystalline hafnia", "design": {"dopant": "V", "codopant": "Mo", "share": 75}, "added_cations_1e14_per_cm2": {"Mo": 5.44, "V": 1.81}, "method": "Learned potentials made this structure. NEP89 quenched the two films, and PET-MAD relaxed them, and then, with every mass set to 25 u, melted the middle of the stack at 5000 K, held it at 3200 K for 4.5 ps, cooled it to 1400 K in 9 ps and then to 100 K, and relaxed it. r²SCAN at 500 eV (PAW, Γ point, dipole correction) then relaxed it for up to 12 steps, towards 0.12 eV/Å. Atoms tagged 0 stayed where the potentials put them, and those tagged 2 moved as one body. The undoped stacks' and crystalline oxides' values were calculated beforehand in the DFT code, with the same PAW files. A threshold shift is the vacuum step of a blank, which is the same stack with a layer of HfO₂, less this stack's.", "check_against_measurements": "This method missed its check: for six elements, differences between mean shifts were 0.32 V off, where 0.25 was allowed and predicting no change gives 0.44. That supports a large change's direction, and not its size. The other quantities are unchecked. No measured shift was compared for Mo. No measured shift was compared for V.", "limits": "There is no silicon channel, gate metal or fixed charge, and the layer was put at the interface by hand. The potentials have no explicit long-range electrostatics. PET-MAD's energies favour large dipoles more than r²SCAN's do, so it probably exaggerates differences between layers. The slab's free faces can set its gap. The melt's height is fixed by an assumed volume for each oxide, which the added thickness mostly repeats.", "note": "This is one small glass. Its step scatters from glass to glass by 0.6 to 1.2 V, depending on the layer, so only the mean of many is a prediction. A state's shares are as the DFT code divides it among the atoms, and another division would give other shares.", "zero_of_the_shifts": "The blank only adds HfO₂ to HfO₂, which should shift nothing, yet its vacuum step lies 0.26 ± 0.05 V from that of the stack with no layer, for an unknown cause. So the zero of these shifts is unsure by about that much, and those from the blank were mostly more negative than the measured ones. This layer's mean shift is negative from the blank and positive from the stack with no layer, so the calculation doesn't show which way it moves a threshold.", "threshold_shift_of_all_cells_V": {"mean": -0.216, "standard_error": 0.086, "cells": 121, "mean_from_the_stack_with_no_layer": 0.033}, "r2SCAN": {"vacuum_step_hafnia_less_silica_eV": -0.333, "slab_gap_eV": 1.441, "highest_filled_state_shares": {"Si": 0.0, "O": 0.95, "Hf": 0.05, "Mo": 0.0, "V": 0.0}, "lowest_empty_state_shares": {"Si": 0.01, "O": 0.3, "Hf": 0.01, "Mo": 0.14, "V": 0.54}, "threshold_shift_V": -1.361, "largest_force_left_eV_per_angstrom": 0.295, "dopants": {"Mo": {"effective_coordination_number": 4.03, "oxygen_bond_angstrom": 1.789, "share_of_its_oxygens_on_Si": 0.19, "share_of_its_oxygens_on_Hf": 0.44}, "V": {"effective_coordination_number": 3.75, "oxygen_bond_angstrom": 1.7, "share_of_its_oxygens_on_Si": 0.25, "share_of_its_oxygens_on_Hf": 0.12}}, "Si_O_Si_bridges": 43, "oxygens_on_one_Si": 10, "O_O_bonds": 0}, "structure_from_the_learned_potentials": {"cell_angstrom": [10.5, 10.5, 31.0], "elements": "Si O O O O O Si O O O O O Si Si O Si O O O Si O O O Si O Si Si Si O O Si Si O Si Si Si O O O Si Si O Si O O Si O O O O O Si O Si O O O O Si O Si O Si O O O O O O O O O O O O O O O Hf Hf O O O O O Hf Hf Hf Hf O O O O O O O Hf O Hf Hf O Hf O Hf Hf O O O O O Hf O O O O O O Hf O O O Hf O O Hf Hf O Hf O O Hf O Hf Hf O Hf O O O O O O Hf Hf O O Mo V Mo O O O O O O V O Mo Mo O O O O Mo O O O O O O O Mo O O O", "tags": "1101111100111111100001001000011101100010000010000010101010100010111001111112221212212121112122112122222122211121121221121211111222122122111222111111111111111111111111111111111", "positions_angstrom": [[0.264, 3.763, 10.502], [9.007, 6.689, 17.57], [5.498, 1.942, 7.935], [9.809, 7.197, 11.114], [5.207, 10.284, 11.4], [9.793, 8.909, 13.569], [1.922, 6.038, 9.414], [5.712, 0.438, 14.306], [8.62, 5.064, 6.836], [3.021, 6.167, 8.142], [9.514, 1.297, 19.608], [2.543, 5.927, 10.929], [6.038, 8.962, 11.051], [4.835, 3.712, 13.008], [5.712, 4.921, 12.395], [1.025, 5.541, 14.893], [5.427, 7.541, 11.525], [2.45, 4.68, 5.932], [6.457, 4.384, 8.164], [3.416, 8.642, 6.396], [3.221, 0.674, 7.575], [8.185, 5.96, 9.397], [1.993, 8.897, 7.192], [6.089, 3.212, 7.113], [6.285, 5.565, 15.776], [8.752, 9.887, 7.458], [2.376, 6.126, 6.627], [6.188, 8.374, 7.947], [5.011, 3.895, 6.11], [3.755, 1.492, 10.004], [9.258, 7.338, 16.155], [4.259, 1.084, 11.476], [9.232, 0.253, 6.158], [8.748, 5.942, 10.9], [6.294, 7.21, 15.482], [0.744, 7.982, 7.719], [3.233, 3.182, 7.928], [9.786, 8.64, 7.63], [1.079, 7.43, 9.222], [7.53, 5.58, 7.951], [8.826, 3.444, 6.737], [0.48, 1.343, 7.775], [0.002, 1.269, 6.216], [3.533, 9.895, 5.366], [10.211, 6.376, 15.261], [3.462, 3.5, 6.329], [7.404, 2.807, 6.265], [4.726, 8.61, 7.33], [8.807, 0.345, 8.777], [3.287, 2.171, 5.422], [9.535, 3.824, 17.757], [3.953, 1.818, 8.477], [0.908, 4.727, 9.322], [2.821, 0.724, 5.969], [4.246, 3.873, 16.871], [9.991, 2.781, 5.809], [4.974, 2.41, 12.048], [9.069, 2.975, 8.279], [6.139, 6.466, 12.515], [6.768, 6.92, 7.529], [9.789, 1.638, 8.836], [0.836, 6.633, 6.789], [2.155, 4.968, 12.209], [7.237, 9.408, 7.284], [2.946, 0.695, 12.328], [10.408, 2.204, 10.209], [5.839, 7.164, 13.929], [3.229, 7.18, 5.715], [1.272, 0.677, 5.455], [7.705, 6.354, 12.068], [9.47, 4.528, 11.133], [6.192, 8.768, 9.483], [6.74, 4.54, 18.113], [8.917, 5.456, 22.116], [3.259, 1.538, 15.025], [10.074, 5.395, 25.585], [2.017, 5.401, 25.624], [7.585, 3.653, 23.816], [2.719, 1.821, 19.994], [0.869, 0.146, 25.205], [10.272, 9.965, 11.116], [10.111, 3.645, 23.627], [2.018, 8.894, 25.624], [4.37, 7.889, 19.772], [4.819, 5.407, 25.566], [10.153, 10.474, 21.376], [3.449, 8.9, 24.09], [9.982, 3.808, 21.569], [2.089, 5.049, 20.496], [3.719, 8.958, 21.978], [4.82, 1.906, 25.568], [8.339, 6.994, 20.15], [10.111, 7.147, 23.628], [4.86, 7.152, 23.607], [9.217, 1.873, 22.014], [6.245, 2.178, 21.284], [8.702, 5.403, 24.112], [1.801, 4.807, 18.184], [8.702, 1.903, 24.112], [0.869, 7.148, 25.206], [7.587, 7.155, 23.816], [6.11, 0.155, 25.199], [4.819, 8.904, 25.564], [2.464, 8.899, 20.316], [0.871, 3.646, 25.206], [2.331, 0.147, 23.806], [4.859, 3.65, 23.611], [1.504, 0.32, 20.537], [6.311, 8.698, 21.494], [3.61, 5.467, 21.915], [6.112, 3.654, 25.199], [2.716, 9.154, 18.283], [7.38, 0.166, 20.816], [7.259, 5.405, 25.629], [3.789, 1.823, 21.92], [2.334, 3.65, 23.809], [10.074, 8.903, 25.584], [4.628, 9.099, 18.084], [10.265, 1.142, 16.501], [2.021, 1.896, 25.624], [1.705, 7.011, 20.19], [6.112, 7.154, 25.196], [6.042, 5.462, 21.093], [3.73, 3.719, 19.97], [5.031, 7.128, 21.483], [8.689, 5.217, 18.872], [0.826, 8.777, 21.641], [3.45, 1.899, 24.092], [7.262, 1.906, 25.634], [7.583, 0.156, 23.818], [5.056, 3.805, 21.487], [7.259, 8.906, 25.63], [3.45, 5.402, 24.092], [5.326, 0.243, 21.528], [2.331, 7.15, 23.805], [8.701, 8.905, 24.11], [8.896, 8.833, 21.996], [10.351, 5.279, 19.966], [0.969, 5.35, 22.128], [4.858, 0.153, 23.611], [10.079, 1.897, 25.58], [10.11, 0.143, 23.625], [10.329, 6.956, 21.501], [0.58, 2.898, 17.13], [7.854, 7.639, 15.423], [5.373, 8.082, 16.441], [5.123, 1.463, 15.484], [6.049, 4.11, 16.688], [9.893, 10.406, 15.274], [2.032, 2.12, 18.155], [4.018, 6.378, 17.88], [8.326, 0.271, 14.843], [8.262, 3.669, 20.269], [1.214, 5.717, 13.298], [7.549, 9.196, 11.672], [2.366, 0.435, 13.97], [9.377, 9.405, 19.647], [3.072, 5.279, 17.066], [7.814, 8.728, 20.17], [6.608, 2.536, 16.284], [5.205, 3.254, 14.49], [2.381, 6.211, 15.628], [6.971, 1.717, 18.584], [9.345, 8.811, 11.897], [3.368, 4.376, 13.052], [2.652, 9.462, 14.458], [1.089, 4.044, 15.535], [4.909, 0.437, 16.914], [4.26, 0.197, 19.824], [1.383, 3.667, 11.653], [9.994, 8.828, 16.223], [7.872, 1.845, 19.997], [0.603, 0.676, 14.054], [6.705, 8.943, 18.807], [1.264, 3.121, 20.743]]}, "structure_after_r2SCAN": {"cell_angstrom": [10.5, 10.5, 31.0], "elements": "Si O O O O O Si O O O O O Si Si O Si O O O Si O O O Si O Si Si Si O O Si Si O Si Si Si O O O Si Si O Si O O Si O O O O O Si O Si O O O O Si O Si O Si O O O O O O O O O O O O O O O Hf Hf O O O O O Hf Hf Hf Hf O O O O O O O Hf O Hf Hf O Hf O Hf Hf O O O O O Hf O O O O O O Hf O O O Hf O O Hf Hf O Hf O O Hf O Hf Hf O Hf O O O O O O Hf Hf O O Mo V Mo O O O O O O V O Mo Mo O O O O Mo O O O O O O O Mo O O O", "tags": "1101111100111111100001001000011101100010000010000010101010100010111001111112221212212121112122112122222122211121121221121211111222122122111222111111111111111111111111111111111", "positions_angstrom": [[0.232, 3.757, 10.526], [9.785, 6.825, 17.82], [5.498, 1.942, 7.935], [9.97, 7.018, 11.115], [5.613, 10.475, 11.305], [10.012, 8.78, 13.485], [1.93, 6.025, 9.423], [6.44, 0.568, 14.555], [8.62, 5.064, 6.836], [3.021, 6.167, 8.142], [10.326, 1.563, 19.83], [2.609, 5.878, 10.905], [6.276, 9.037, 11.056], [5.105, 3.725, 12.998], [5.739, 5.197, 12.831], [1.656, 5.516, 15.082], [5.605, 7.778, 11.818], [2.45, 4.68, 5.932], [6.457, 4.384, 8.164], [3.416, 8.642, 6.396], [3.221, 0.674, 7.575], [8.209, 5.994, 9.373], [1.993, 8.897, 7.192], [6.089, 3.212, 7.113], [6.691, 5.751, 15.995], [8.752, 9.887, 7.458], [2.376, 6.126, 6.627], [6.188, 8.374, 7.947], [5.011, 3.895, 6.11], [3.931, 1.579, 10.046], [9.934, 7.356, 16.348], [4.723, 1.307, 11.437], [9.232, 0.253, 6.158], [8.784, 5.904, 10.871], [6.905, 7.39, 15.701], [0.744, 7.982, 7.719], [3.233, 3.182, 7.928], [9.786, 8.64, 7.63], [1.104, 7.426, 9.213], [7.53, 5.58, 7.951], [8.826, 3.444, 6.737], [0.48, 1.343, 7.775], [0.002, 1.269, 6.216], [3.533, 9.895, 5.366], [10.839, 6.35, 15.461], [3.462, 3.5, 6.329], [7.404, 2.807, 6.265], [4.726, 8.61, 7.33], [8.807, 0.345, 8.777], [3.287, 2.171, 5.422], [10.312, 3.981, 18.055], [3.953, 1.818, 8.477], [0.898, 4.724, 9.354], [2.821, 0.724, 5.969], [4.935, 4.051, 17.214], [9.991, 2.781, 5.809], [5.592, 2.608, 11.884], [9.069, 2.975, 8.279], [6.354, 6.671, 12.745], [6.768, 6.92, 7.529], [9.789, 1.638, 8.836], [0.836, 6.633, 6.789], [2.33, 4.868, 12.182], [7.237, 9.408, 7.284], [3.576, 1.054, 12.55], [10.444, 2.188, 10.199], [6.454, 7.434, 14.148], [3.229, 7.18, 5.715], [1.272, 0.677, 5.455], [7.787, 6.366, 12.043], [9.352, 4.419, 11.066], [6.157, 8.64, 9.512], [7.522, 4.791, 18.339], [9.742, 5.67, 22.387], [3.835, 1.194, 15.359], [10.905, 5.614, 25.868], [2.848, 5.62, 25.908], [8.416, 3.871, 24.1], [3.527, 2.035, 20.285], [1.7, 0.364, 25.488], [10.646, 9.813, 11.06], [10.942, 3.863, 23.911], [2.849, 9.113, 25.908], [5.183, 8.079, 20.039], [5.649, 5.626, 25.85], [10.971, 10.691, 21.665], [4.28, 9.118, 24.373], [10.795, 4.003, 21.858], [2.895, 5.265, 20.778], [4.542, 9.172, 22.244], [5.651, 2.125, 25.851], [9.201, 7.216, 20.401], [10.942, 7.365, 23.912], [5.69, 7.37, 23.891], [10.029, 2.072, 22.275], [7.05, 2.415, 21.515], [9.533, 5.621, 24.396], [2.494, 4.948, 18.397], [9.532, 2.121, 24.395], [1.7, 7.366, 25.49], [8.418, 7.373, 24.1], [6.94, 0.374, 25.483], [5.649, 9.123, 25.847], [3.261, 9.094, 20.605], [1.701, 3.865, 25.49], [3.162, 0.366, 24.09], [5.689, 3.869, 23.895], [2.322, 0.528, 20.83], [7.151, 8.901, 21.756], [4.43, 5.693, 22.19], [6.942, 3.872, 25.483], [3.518, 9.4, 18.579], [8.145, 0.403, 21.005], [8.089, 5.623, 25.912], [4.613, 2.037, 22.188], [3.164, 3.869, 24.093], [10.905, 9.122, 25.867], [5.422, 9.336, 18.392], [11.022, 1.22, 16.67], [2.851, 2.115, 25.908], [2.496, 7.213, 20.444], [6.942, 7.373, 25.48], [6.854, 5.68, 21.347], [4.533, 3.936, 20.245], [5.851, 7.342, 21.77], [9.504, 5.396, 19.187], [1.638, 8.986, 21.928], [4.281, 2.118, 24.376], [8.092, 2.125, 25.918], [8.414, 0.375, 24.101], [5.863, 4.03, 21.767], [8.089, 9.124, 25.914], [4.28, 5.62, 24.375], [6.146, 0.473, 21.808], [3.161, 7.368, 24.088], [9.532, 9.124, 24.394], [9.698, 9.083, 22.27], [11.171, 5.459, 20.246], [1.792, 5.561, 22.406], [5.688, 0.371, 23.894], [10.909, 2.115, 25.864], [10.94, 0.362, 23.909], [11.14, 7.163, 21.796], [1.299, 2.971, 17.429], [8.501, 7.61, 15.672], [6.097, 8.321, 16.698], [5.729, 1.597, 15.654], [6.694, 4.35, 16.998], [10.585, 10.476, 15.488], [2.791, 2.282, 18.442], [4.548, 6.685, 18.06], [9.052, 0.382, 14.969], [9.055, 3.885, 20.566], [1.78, 5.659, 13.478], [7.859, 9.178, 11.468], [3.142, 0.274, 14.06], [10.188, 9.655, 19.938], [3.728, 5.468, 17.28], [8.633, 8.937, 20.445], [7.155, 2.872, 16.254], [5.319, 3.152, 14.47], [3.009, 6.232, 15.752], [7.809, 2.06, 18.763], [9.629, 8.717, 11.823], [3.565, 3.994, 12.652], [3.704, 9.298, 14.088], [1.74, 4.041, 15.757], [5.7, 0.681, 17.167], [5.106, 0.416, 20.093], [1.257, 3.75, 11.751], [10.684, 8.843, 16.307], [8.669, 2.067, 20.216], [1.337, 0.258, 14.191], [7.528, 9.123, 19.071], [2.082, 3.331, 21.028]]}, "run_times": ["melt and quench of 2 cells with the learned potential PET-MAD, 64 runs (175 atoms): 3,344 to 6,126 s each on 4 vCPUs (AMD EPYC, Intel Xeon).", "r²SCAN relaxation, 128 runs (175 atoms): 108 to 1,922 s each on 16 vCPUs (AMD EPYC, Intel Xeon).", "HSE06 single point, 3 runs (175 atoms): 608 to 1,364 s each on 16 vCPUs (AMD EPYC, Intel Xeon)."]}